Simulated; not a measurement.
{"formula": "RbH5P2O8", "space_group": "C2/c", "property": "elastic stiffness", "method": {"name": "r²SCAN, from the stresses under small strains with the atoms relaxed, at 0 K", "program": "dft", "known_error": "In our tests of r²SCAN on semiconductors and insulators without moments, the bulk modulus was typically 6% from the measured one (167 crystals), and the shear modulus 4%, mostly too high (57)."}, "notes": ["The remaining notes are on the crystal's structure and ground state.", "The gap in r²SCAN is typically 20 to 30% too narrow, by our tests."], "caution": "Some of these results are doubtful; see the notes after them.", "structure": {"cell": {"a": 10.263, "b": 7.778, "c": 9.578, "beta": 102.03}, "sites": [["Rb", "4a", 0, 0, 0], ["H", "4e", 0, 0.304, 0.25], ["H", "8f", 0.1574, 0.4599, 0.4804], ["H", "8f", 0.181, 0.2619, 0.8209], ["P", "8f", 0.1822, 0.4469, 0.1981], ["O", "8f", 0.0819, 0.2994, 0.1777], ["O", "8f", 0.1497, 0.4153, 0.5766], ["O", "8f", 0.179, 0.1311, 0.8136], ["O", "8f", 0.1897, 0.4573, 0.8368]], "relaxed_in": "r²SCAN", "starting_structure": "a calculated one from the Materials Project"}, "values": {"bulk_modulus_GPa": null, "shear_modulus_GPa": null, "young_modulus_GPa": null, "poisson_ratio": null, "elastically_stable": null, "elastic_constants_GPa": null, "density_g_per_cm3": 2.49}, "ground_state": {"method": "r²SCAN", "program": "dft", "energy_above_hull_meV_per_atom": 0, "magnetic_order": "none"}, "notes_on_the_results": {"notes": ["A strain of about 1% moves atoms by up to 0.15 Å, too far for the stresses to be taken as linear in it, so there are no reliable elastic constants. The crystal is very soft along that motion, or unstable. Atoms of the site H1, counting that element's sites in the structure's order, move furthest, one of them roughly along [10−1], under the strain ε₅ = −1.5%, ε₆ = +1.5% (x along a and y in the plane of a and b).", "A linear fit to the stresses all the same gives, in GPa, C₁₁ = 33.4, C₁₂ = 8.2, C₁₃ = 16.7, C₂₂ = 37.1, C₂₃ = 0.8, C₃₃ = 63.4, C₄₄ = 5.0, C₅₅ = 13.5, C₆₆ = 2.0, C₁₅ = −6.6, C₂₅ = 3.5, C₃₅ = −10.8, C₄₆ = −4.8 (atoms relaxed under strains of about 1%, x along a and y in the plane of a and b). By those the crystal would be mechanically unstable. These numbers may be far off, and don't count as results."]}, "run_times": {"this_property": ["r²SCAN relaxation in a fixed cell for the elastic constants, 8 runs (32 atoms, 48 k-points): from 22 s (7 steps) to 44 s (11 steps) on 16 vCPUs (AMD EPYC), summing to 4.1 min."]}}